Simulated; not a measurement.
{"material": "amorphous Al₀.₉Ga₀.₁O₁.₅ on 4H-SiC", "family": "amorphous insulators on GaN and silicon carbide", "design": {"channel": "4H-SiC", "host": "Al", "guest": "Ga", "share": 0.1, "nitrogen": 0}, "what": "one cell of amorphous Al₀.₉Ga₀.₁O₁.₅", "formula": "Al45Ga5O75", "method": "Quenched from the melt with the learned potential PET-MAD, which also gave the vibrations, and relaxed with its cell in r²SCAN (our DFT code). The gap with vibrations is from one snapshot, so its difference from the gap at rest is noisy. A gap is at Γ. It passes over one filled level for every 20 anions, and up to as many empty ones that are spread over fewer than ten atoms. Our DFT code is version 0.2.0, and VASP is version 6.6.1, in our patched build r10. PET-MAD gives forces in two ways, as the gradient of its energy and by a quicker direct prediction, which needn't agree with it. This cell was quenched with the gradient, and the glasses in the method's own check against measurements with the direct forces. The optical permittivity is from r²SCAN in VASP.", "check_against_measurements": {"summary": "Barriers for holes were compared with 18 photoemission values from three groups, mostly of simple oxides on GaN. A change of insulator within one group's values was 0.63 eV off, against 1.03 eV for predicting no change, but among the metal oxides alone it was hardly better than predicting no change. Barriers for electrons failed the same check (1.6 eV off, no better than no change), and oxynitrides, the interface's own dipole and the other properties are unchecked.", "properties": {"barrier for holes": {"bar": "missed, with an error in a change of 0.63 eV, where 0.5 was allowed and predicting no change gives 1.03", "least_change_taken_as_resolved": "0.65 eV"}}, "failed": {"barrier for electrons": "an error in a change of 1.63 eV, against a bar of 0.50 and 1.60 for predicting no change"}}, "known_limit": "Against 12 measured cases on GaN and SiC, ten of this method's conduction edges were within about 0.8 eV, as often high as low. MgO's was about 3 eV too low, and that of an oxide of Al and Ti 1.5 eV too high. So a change in the barrier for electrons between insulators was no better than predicting none.", "caveats": ["By our own rule, a cell is partly crystallised if its cations' strongest Bragg peak is over half a perfect crystal's. Glassy ones have 0.15 to 0.4 of it, and some lie between.", "The hybrid's gaps of these glasses can miss those of real films by about 2 eV either way. Silica's is 9.9 eV against a measured 8.9 (Afanas'ev and Stesmans, 2000), and MgO's barriers on GaN are 2.3 eV for holes and 0.1 for electrons, against a measured 1.2 and 2.8 (Supardan and colleagues, 2019)."], "quench_ps": 13.8, "partly_crystallised": false, "density_g_cm3": 3.148, "optical_permittivity_zz": 2.76, "gap_ev": {"r2scan": 3.785, "hse06": 4.892, "dielectric_dependent_pbe0": 6.762, "dielectric_dependent_pbe0_with_vibrations": 6.644}, "cations": {"Al": {"anions_around": 4.511, "median_bond_angstrom": 1.805}, "Ga": {"anions_around": 4.2, "median_bond_angstrom": 1.902}}, "largest_force_left_ev_angstrom": 0.037, "structure_from_learned_potential": {"lattice_angstrom": [[11.362, 0.0, 0.0], [0.0, 11.362, 0.0], [0.0, 0.0, 11.362]], "sites_fractional": [["O", 0.0744, 0.6407, 0.0147], ["O", 0.9014, 0.4297, 0.406], ["O", 0.1582, 0.3589, 0.633], ["O", 0.1995, 0.7798, 0.6325], ["Al", 0.0084, 0.2706, 0.8738], ["Al", 0.7155, 0.7688, 0.5528], ["Al", 0.8757, 0.6448, 0.6974], ["Al", 0.1164, 0.7011, 0.3078], ["O", 0.5626, 0.153, 0.5648], ["O", 0.0035, 0.7189, 0.7718], ["Al", 0.312, 0.8002, 0.1707], ["Al", 0.6447, 0.044, 0.6366], ["Ga", 0.22, 0.1473, 0.3525], ["O", 0.6097, 0.3326, 0.7441], ["O", 0.5785, 0.7491, 0.6314], ["O", 0.0603, 0.1371, 0.8094], ["O", 0.6794, 0.5871, 0.9964], ["Al", 0.5662, 0.3241, 0.5916], ["Al", 0.7723, 0.3608, 0.7302], ["Al", 0.5441, 0.1303, 0.0754], ["O", 0.3862, 0.6769, 0.5618], ["Al", 0.6546, 0.2891, 0.2496], ["Al", 0.0649, 0.1937, 0.1021], ["Al", 0.1958, 0.3998, 0.9163], ["O", 0.2265, 0.9252, 0.1629], ["Al", 0.8013, 0.5225, 0.9181], ["Al", 0.3045, 0.8616, 0.8898], ["Al", 0.3924, 0.127, 0.552], ["O", 0.5132, 0.4243, 0.9679], ["O", 0.0034, 0.072, 0.1912], ["O", 0.6855, 0.08, 0.0844], ["O", 0.7471, 0.361, 0.9146], ["O", 0.1314, 0.2917, 0.9973], ["Al", 0.067, 0.9352, 0.1376], ["O", 0.7041, 0.3649, 0.1273], ["Ga", 0.488, 0.0721, 0.2884], ["O", 0.677, 0.9309, 0.5367], ["O", 0.9568, 0.2981, 0.1861], ["Al", 0.9188, 0.5711, 0.4791], ["Ga", 0.4415, 0.0796, 0.8267], ["O", 0.8574, 0.6813, 0.1605], ["O", 0.5713, 0.6714, 0.4025], ["O", 0.798, 0.6304, 0.5539], ["Al", 0.2139, 0.8816, 0.5086], ["Al", 0.4629, 0.8594, 0.6534], ["Al", 0.0151, 0.3846, 0.2992], ["Al", 0.5381, 0.5135, 0.3878], ["O", 0.3866, 0.5339, 0.3686], ["Al", 0.5677, 0.7089, 0.2513], ["O", 0.0073, 0.8798, 0.9997], ["O", 0.1463, 0.008, 0.4054], ["O", 0.9001, 0.4698, 0.0299], ["O", 0.9802, 0.6741, 0.3846], ["O", 0.2152, 0.5727, 0.7561], ["O", 0.5376, 0.9785, 0.7351], ["O", 0.049, 0.9036, 0.5677], ["O", 0.0337, 0.8215, 0.2414], ["O", 0.2309, 0.7624, 0.4], ["Al", 0.2781, 0.0549, 0.0894], ["O", 0.7712, 0.0563, 0.7277], ["Al", 0.3749, 0.6816, 0.4024], ["Al", 0.3009, 0.68, 0.6935], ["Al", 0.0765, 0.8402, 0.7063], ["O", 0.6453, 0.7881, 0.1409], ["O", 0.3651, 0.9441, 0.5563], ["O", 0.8207, 0.9286, 0.2192], ["O", 0.224, 0.6727, 0.1944], ["Al", 0.0657, 0.0003, 0.8932], ["O", 0.5627, 0.4834, 0.5481], ["O", 0.8708, 0.0231, 0.4135], ["O", 0.7938, 0.7861, 0.7004], ["O", 0.64, 0.3879, 0.3658], ["O", 0.2358, 0.1723, 0.5367], ["O", 0.6178, 0.9863, 0.3013], ["Al", 0.7519, 0.7211, 0.0378], ["O", 0.3112, 0.7619, 0.0117], ["O", 0.3499, 0.0027, 0.9369], ["O", 0.4485, 0.574, 0.7601], ["Al", 0.4008, 0.4833, 0.8701], ["Al", 0.8877, 0.7771, 0.2859], ["O", 0.3162, 0.3588, 0.8209], ["O", 0.4125, 0.3077, 0.5757], ["Al", 0.5987, 0.3162, 0.8934], ["O", 0.859, 0.6736, 0.9305], ["O", 0.5271, 0.1813, 0.9296], ["O", 0.7475, 0.8712, 0.9652], ["O", 0.9936, 0.5515, 0.6136], ["Ga", 0.8649, 0.0904, 0.2627], ["Al", 0.7067, 0.9332, 0.1131], ["Al", 0.9691, 0.576, 0.1166], ["O", 0.7768, 0.7942, 0.3969], ["Al", 0.9965, 0.7421, 0.9258], ["Al", 0.848, 0.3265, 0.0613], ["Al", 0.7336, 0.9421, 0.3918], ["Al", 0.6056, 0.4856, 0.0828], ["O", 0.8937, 0.268, 0.7563], ["O", 0.9553, 0.9545, 0.7824], ["O", 0.8101, 0.5143, 0.7633], ["Al", 0.5141, 0.6064, 0.6242], ["Al", 0.1052, 0.2495, 0.5388], ["O", 0.1629, 0.8904, 0.8338], ["O", 0.7743, 0.2182, 0.3212], ["Al", 0.9265, 0.1163, 0.7189], ["O", 0.2183, 0.1695, 0.1899], ["O", 0.354, 0.1447, 0.7146], ["O", 0.0623, 0.4177, 0.8359], ["O", 0.7398, 0.324, 0.5763], ["O", 0.0532, 0.5204, 0.2335], ["Al", 0.7767, 0.339, 0.4316], ["Al", 0.2246, 0.6338, 0.0457], ["O", 0.427, 0.7756, 0.2671], ["O", 0.3812, 0.12, 0.3895], ["O", 0.5641, 0.5571, 0.209], ["Al", 0.0093, 0.02, 0.4814], ["O", 0.2869, 0.5108, 0.9813], ["O", 0.3798, 0.7987, 0.7728], ["Al", 0.3, 0.2913, 0.677], ["Al", 0.102, 0.4884, 0.702], ["Ga", 0.7976, 0.9057, 0.8091], ["O", 0.1323, 0.0608, 0.0209], ["O", 0.4316, 0.0383, 0.135], ["O", 0.531, 0.2177, 0.2053], ["O", 0.9909, 0.1468, 0.5736], ["O", 0.099, 0.2828, 0.386], ["O", 0.9258, 0.2106, 0.9936]]}, "structure_after_r2scan": {"lattice_angstrom": [[11.5, 0.159, -0.164], [0.159, 11.066, 0.003], [-0.164, 0.003, 11.457]], "sites_fractional": [["O", 0.0758, 0.6367, 0.0168], ["O", 0.9012, 0.4333, 0.407], ["O", 0.1579, 0.3628, 0.635], ["O", 0.2002, 0.7729, 0.6334], ["Al", 0.0084, 0.2722, 0.8762], ["Al", 0.6882, 0.751, 0.5165], ["Al", 0.8669, 0.6502, 0.6964], ["Al", 0.1113, 0.6905, 0.3025], ["O", 0.5588, 0.1476, 0.5625], ["O", 0.0026, 0.7154, 0.7728], ["Al", 0.3156, 0.7947, 0.1743], ["Al", 0.6446, 0.0351, 0.6347], ["Ga", 0.2162, 0.1466, 0.356], ["O", 0.6129, 0.3288, 0.7417], ["O", 0.5722, 0.741, 0.6242], ["O", 0.0643, 0.138, 0.8096], ["O", 0.679, 0.5936, 0.992], ["Al", 0.5635, 0.3168, 0.5915], ["Al", 0.7703, 0.3596, 0.7271], ["Al", 0.5371, 0.1436, 0.0782], ["O", 0.3803, 0.6629, 0.558], ["Al", 0.6624, 0.29, 0.2455], ["Al", 0.0656, 0.1958, 0.1049], ["Al", 0.1963, 0.3953, 0.9167], ["O", 0.2305, 0.9242, 0.1682], ["Al", 0.7992, 0.5256, 0.9153], ["Al", 0.3075, 0.8569, 0.8908], ["Al", 0.3901, 0.121, 0.5533], ["O", 0.5157, 0.4282, 0.964], ["O", 0.009, 0.0712, 0.1932], ["O", 0.6805, 0.0965, 0.0894], ["O", 0.7467, 0.3612, 0.9143], ["O", 0.1303, 0.2932, 0.0009], ["Al", 0.0722, 0.9334, 0.1354], ["O", 0.707, 0.3677, 0.1246], ["Ga", 0.4871, 0.0874, 0.2911], ["O", 0.6727, 0.922, 0.5299], ["O", 0.9575, 0.3027, 0.1853], ["Al", 0.9183, 0.5784, 0.4795], ["Ga", 0.4439, 0.0749, 0.8298], ["O", 0.8546, 0.6817, 0.159], ["O", 0.5959, 0.6711, 0.403], ["O", 0.7961, 0.6355, 0.55], ["Al", 0.2101, 0.8769, 0.5116], ["Al", 0.463, 0.8562, 0.6571], ["Al", 0.0113, 0.3881, 0.3013], ["Al", 0.549, 0.5144, 0.3851], ["O", 0.4005, 0.5313, 0.3617], ["Al", 0.5742, 0.7177, 0.253], ["O", 0.0121, 0.8803, 0.9972], ["O", 0.1432, 0.0057, 0.4106], ["O", 0.901, 0.4688, 0.0261], ["O", 0.979, 0.6813, 0.3866], ["O", 0.2174, 0.5717, 0.7634], ["O", 0.5415, 0.974, 0.7352], ["O", 0.049, 0.9042, 0.5745], ["O", 0.0335, 0.8154, 0.2317], ["O", 0.2219, 0.7544, 0.4009], ["Al", 0.2774, 0.0574, 0.0951], ["O", 0.7707, 0.0588, 0.7217], ["Al", 0.3608, 0.6744, 0.4009], ["Al", 0.3052, 0.6714, 0.6941], ["Al", 0.0797, 0.8339, 0.7087], ["O", 0.6427, 0.7988, 0.1393], ["O", 0.3625, 0.9388, 0.5578], ["O", 0.8239, 0.9344, 0.2127], ["O", 0.2289, 0.667, 0.1972], ["Al", 0.0686, 0.9997, 0.8941], ["O", 0.5655, 0.4774, 0.5448], ["O", 0.8734, 0.019, 0.4134], ["O", 0.783, 0.784, 0.7166], ["O", 0.6507, 0.3919, 0.3611], ["O", 0.2354, 0.1727, 0.5394], ["O", 0.6202, 0.0016, 0.3028], ["Al", 0.7508, 0.7279, 0.0368], ["O", 0.3125, 0.7571, 0.0156], ["O", 0.3543, 0.9991, 0.9384], ["O", 0.4429, 0.5654, 0.7561], ["Al", 0.3945, 0.48, 0.8699], ["Al", 0.8879, 0.782, 0.2796], ["O", 0.3144, 0.3505, 0.8242], ["O", 0.4102, 0.3099, 0.5826], ["Al", 0.6014, 0.3166, 0.8903], ["O", 0.8605, 0.6763, 0.9352], ["O", 0.5244, 0.1845, 0.9287], ["O", 0.7469, 0.8816, 0.9684], ["O", 0.9899, 0.5542, 0.6149], ["Ga", 0.873, 0.089, 0.2625], ["Al", 0.7067, 0.9444, 0.1109], ["Al", 0.9673, 0.5779, 0.1123], ["O", 0.7714, 0.7955, 0.3788], ["Al", 0.996, 0.7401, 0.9247], ["Al", 0.8466, 0.3256, 0.058], ["Al", 0.7339, 0.9484, 0.3928], ["Al", 0.6073, 0.4927, 0.0787], ["O", 0.8931, 0.2686, 0.7601], ["O", 0.9548, 0.957, 0.7855], ["O", 0.8057, 0.5159, 0.7616], ["Al", 0.5098, 0.5963, 0.6245], ["Al", 0.1041, 0.2522, 0.5413], ["O", 0.1654, 0.8861, 0.8346], ["O", 0.7834, 0.219, 0.32], ["Al", 0.928, 0.1157, 0.719], ["O", 0.2144, 0.1724, 0.1948], ["O", 0.3567, 0.1378, 0.7136], ["O", 0.0632, 0.419, 0.8353], ["O", 0.7411, 0.3173, 0.5749], ["O", 0.0522, 0.5281, 0.2373], ["Al", 0.7815, 0.3387, 0.4339], ["Al", 0.225, 0.6292, 0.0491], ["O", 0.428, 0.7737, 0.2774], ["O", 0.3774, 0.1192, 0.3917], ["O", 0.5688, 0.5655, 0.2047], ["Al", 0.009, 0.0206, 0.4848], ["O", 0.2881, 0.5046, 0.9836], ["O", 0.3819, 0.7948, 0.7733], ["Al", 0.2986, 0.2882, 0.6775], ["Al", 0.1002, 0.4941, 0.7062], ["Ga", 0.7985, 0.9092, 0.8124], ["O", 0.1349, 0.0592, 0.0232], ["O", 0.4295, 0.0511, 0.1379], ["O", 0.5288, 0.2339, 0.2083], ["O", 0.9906, 0.1514, 0.5745], ["O", 0.0958, 0.2834, 0.3887], ["O", 0.9298, 0.2083, 0.994]]}, "run_times": ["r²SCAN and HSE06 on the channel's crystal in our DFT code (8 atoms): 8 s on 16 vCPUs (Intel Xeon).", "melt and quench of the insulator on the channel with PET-MAD, 10 runs (295 atoms): 742 to 1,776 s each on 16 vCPUs (AMD EPYC, Intel Xeon).", "r²SCAN relaxation of the stack in our DFT code, 10 runs (391 atoms): 136 to 363 s each on 16 vCPUs (AMD EPYC, Intel Xeon).", "melt, quench and vibrations of the glass with PET-MAD, on its energy's gradient, 6 runs (125 atoms): 6,760 to 6,919 s each on 4 vCPUs (AMD EPYC).", "r²SCAN relaxation of the glass in our DFT code, 6 runs (125 atoms): 109 to 301 s each on 16 vCPUs (AMD EPYC).", "levels of the glass in our DFT code, once with HSE06 and twice with dielectric-dependent PBE0, 6 runs (125 atoms): 171 to 451 s each on 16 vCPUs (AMD EPYC, Intel Xeon)."]}